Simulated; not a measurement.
{"formula": "Ba6Ag2Au", "space_group": "P2_1/c", "property": "Bader charges", "method": {"name": "r²SCAN, with Bader's analysis of the density", "program": "our DFT code", "known_error": "In our tests on over 100 crystals, our DFT code's and VASP's mean charges of an element differed by 0.01 e in the median, and by about 0.3 e at most, in perchlorates, where our DFT code's match a calculation with all the electrons."}, "notes": ["Sites are numbered by element in the order of the structure's list, and are given only where an element's atoms differ by 0.05 e or more.", "A Bader charge is not an oxidation state: in a salt it's usually smaller, and in an alloy it also counts how the atoms share the space.", "Our own script averages the atoms' charges, and gives any maximum of the density on a bond between two like atoms of a non-metal or metalloid to those atoms.", "The values leave out spin–orbit coupling."], "caution": "Some of these results are doubtful; see the notes after them.", "structure": {"cell": {"a": 8.021, "b": 8.787, "c": 14.289, "beta": 123.25}, "sites": [["Ba", "4e", 0.0945, 0.0424, 0.2493], ["Ba", "4e", 0.247, 0.678, 0.0728], ["Ba", "4e", 0.3994, 0.1751, 0.0691], ["Ag", "4e", 0.3094, 0.1172, 0.7546], ["Au", "2a", 0, 0, 0]], "relaxed_in": "r²SCAN", "starting_structure": "a calculated one from the Alexandria database"}, "values": {"mean_charges_e": null}, "ground_state": {"method": "r²SCAN", "program": "our DFT code", "energy_above_hull_meV_per_atom": 20, "magnetic_order": "ferromagnetic", "kind_of_order_is_decided_in_this_method": false}, "notes_on_the_results": {"notes": ["A run for this analysis departs from the ground state's: a moment differs by 0.57 μB. So one of the two isn't converged, or they are in different states. For that reason its figures, which follow, don't count as the crystal's values.", "Bader charges, in e, as each element's mean: Ba +0.82, Ag −1.62 and Au −1.67.", "Where an element's atoms differ, their charges by site are: Ba1 +0.81, Ba2 +0.78 and Ba3 +0.87.", "The atoms' regions have mean volumes, in Å³, of: Ba 44.3, Ag 54.4 and Au 46.6.", "The remaining notes are on the crystal's structure and ground state.", "The magnetic order is undecided, since a rougher run with opposed spins, which are slight within the atomic spheres, ended near or below parallel spins and wasn't followed up. DFT often gives a metal weak moments that the real one lacks, so this one's may not be real."]}, "run_times": {"this_property": ["Our DFT code, r²SCAN single point with Bader charges (18 atoms, 120 k-points, spin-polarised): 10 min on 16 vCPUs (AMD EPYC)."]}}